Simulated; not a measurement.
{"formula": "Pb2CdO2IBr", "space_group": "Cm", "property": "spin–orbit splittings at the band edges", "method": {"name": "r²SCAN with spin–orbit coupling", "program": "dft", "known_error": "In our tests on 11 semiconductors with no atom heavier than tellurium, r²SCAN's split-off energies were typically 5% under the measured ones (in Carrier and Wei, arXiv:cond-mat/0403409), while its gaps are usually too narrow, and its spin splittings have had only one test against measurement (Sakano et al., arXiv:1205.3005)."}, "notes": ["The bands, and so the gap, were made self-consistent with spin–orbit coupling, with no atom moved.", "Coordinates of k are in the reciprocal axes of the conventional cell.", "The remaining notes are on the crystal's structure and ground state.", "The gap of an oxide of Zn, Cd, In or tetravalent Sn in r²SCAN+rVV10 is often half the real one.", "With spin–orbit coupling a gap in r²SCAN+rVV10 is usually too narrow, so it needn't be nearer the real one than the gap without."], "structure": {"cell": {"a": 12.45, "b": 3.955, "c": 8.195, "beta": 122.82}, "sites": [["Pb", "2a", 0, 0, 0], ["Pb", "2a", 0.3805, 0, 0.561], ["Cd", "2a", 0.1874, 0, 0.7695], ["O", "2a", -0.0027, 0, 0.716], ["O", "2a", 0.3822, 0, 0.8409], ["I", "2a", 0.765, 0, 0.1035], ["Br", "2a", 0.6232, 0, 0.4781]], "relaxed_in": "r²SCAN+rVV10", "starting_structure": "a calculated one from the Open Quantum Materials Database"}, "values": {"r²SCAN_gap_without_the_coupling_eV": 2.51, "r²SCAN_gap_with_the_coupling_eV": 2.26, "valence_top_at": "near k = (1, 0.04, 0)", "conduction_bottom_at": "near k = (1.04, 0, −0.4)", "valence_spin_splitting_meV": 60, "valence_spin_splitting_coefficient_α_eV_Å": 0.5, "conduction_spin_splitting_meV": 21}, "ground_state": {"method": "r²SCAN+rVV10", "program": "dft", "energy_above_hull_meV_per_atom": 5, "magnetic_order": "none"}, "notes_on_the_results": {"notes": ["Without the coupling, neither edge is a threefold level that lies clear of the other bands, so no split-off energy is given.", "Spins at the valence edge: the band's two branches lie 60 meV apart. The edge lies 0.066 Å⁻¹ from the zone-boundary point k = (1, 0, 0), where time reversal makes them meet, and 17 meV higher than the band there. Near that point they part by 2αk, with a linear coefficient α of 0.50 eV Å along [0 1 0], 0.09 along [1 0 −1], and next to nothing at right angles to both. The spins keep mostly to one axis, roughly along [2 0 3]. Their component along it makes up 98% of their squared length, with each direction of k weighted by its splitting squared. Rashba's pattern makes up 47% of the spins' squared length, with the same weights.", "Spins at the conduction edge: the band's two branches lie 21 meV apart. The edge lies 0.111 Å⁻¹ from the zone-boundary point k = (1, 0, −0.5), where time reversal makes them meet, and 15 meV lower than the band there. Near that point they part by 2αk, with α of 0.32 eV Å roughly along [3 0 1], 0.14 along [0 1 0], and next to nothing at right angles to both. But the edge lies in a direction in which they part far less, so it has been moved by something else, and no linear coefficient describes it."]}, "run_times": {"this_property": ["r²SCAN single point, 2 runs (7 atoms): 16 s (60 k-points) and 24 s (240 k-points) on 4 vCPUs (Intel Xeon).", "r²SCAN single point with band energies, 3 runs (7 atoms, 60 k-points): from 12 s (bands at 15 k-points) to 29 s (bands at 115 k-points) on 4 vCPUs (Intel Xeon), summing to 61 s.", "r²SCAN+SOC single point with band energies (7 atoms, 60 k-points, with a search for the band edges over many further k-points): 24 s on 16 vCPUs (Intel Xeon).", "Together these used 13 vCPU-minutes."]}}